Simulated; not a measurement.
{"defect": "C in place of Si", "place": "2.1 Å into the amorphous SiO₂ from interface 1, the Si face, (0001), of 4H-SiC under SiO₂", "stack": "SiO₂ on the polar faces of 4H-SiC", "series": ["C on the Si site of amorphous SiO₂ in a stack of SiO₂ on the polar faces of 4H-SiC, by its depth at interface 1, the Si face, (0001), of 4H-SiC under SiO₂"], "model": "The clean cell has 282 atoms and is 11.1 × 11.1 Å in the plane. It repeats 15 Å of 4H-SiC and 11 Å of amorphous SiO₂, with no vacuum. In the plane the 4H-SiC has r²SCAN's lattice constant (a = 3.078 Å). The film is one small, fully bonded network of about 2.2 g/cm³, which stands in for the glass. Interface 1 has 11 Si–O bonds to the film, with one C adatom on three Si. Interface 2 has eight C–Si and three C–O bonds to the film. The cell is one of 48 networks that were annealed by switching bonds under a model of springs, with eight H atoms on chosen sorts of site. The learned potential PET-MAD relaxed the lowest, and r²SCAN chose among eight for a low energy, a clean gap, a small field in the channel and a usual density. The cell was aged until 47 anneals and pushes with PET-MAD proposed nothing that r²SCAN put 0.01 eV lower. r²SCAN then relaxed its atoms and its period. A real interface has many local structures, and this is only one.", "method": "Plane-wave PAW DFT in our DFT code, with waves that fade out about a cutoff of 510 eV and end at 561, the one k-point (¼, ¼, ¼) and 0.01 eV of Gaussian smearing. The meta-GGA r²SCAN and the screened hybrid HSE06 each relaxed all the atoms, at a fixed lattice. The learned potential PET-MAD, which knows no charge, relaxed 79 starts near this site and proposed 18 forms. Rough neutral single points, and then the relaxed states' orbitals, suggested which charges could be stable with the Fermi level between about -1.6 and 4.7 eV on HSE06's scale below. No charge past ±4 was tried, nor past ±2 in a cell that differs from the clean one only by an O atom or an added H. r²SCAN relaxed the likeliest forms, and some that were built by rule, with the charge +4, +3, +2, +1, 0 or −1. In each charge that it held, it also relaxed any new form among the lowest two that another learned potential found from those forms and 32 or more distortions. That search had two rounds, whose starts and forms are counted together, repeats included. The second had more and other distortions, and handed up to twice as many forms to r²SCAN. HSE06 relaxed the lowest of them and further starts, with the charge +2, +1 or 0. Each charge's lowest state was then solved again, in every functional, with a free spin and a search for lower electronic states. A charge counts only if it stays at the defect. Its periodic images are removed by this study's own solution of Komsa and Pasquarello's model, with a Gaussian charge and a fitted dipole between layers of calculated permittivity, lined up at the far atoms. As a check, HSE06 relaxed each state again in a cell of twice the area, without that search. A layer's band edges are calculated apart, in the same functional on a k-mesh, and lined up by the potential at its inner atoms. They are the bulk material's, and lack a thin layer's confinement, though a monolayer's are those of the lone sheet. A crystal's have r²SCAN's shift from spin–orbit coupling, which nothing else has, and a glass's lie in the tails of its bands. No energy has vibrations or temperature.", "known_errors": "Against 10 measured levels of dangling bonds at Si and SiC under SiO₂, HSE06 was 0.58 eV off on average (28% of the gap). That failed our check, as it did no better between like cases than predicting no change. On Si its +1/0 levels were on average 0.31 eV too low (28%), and its 0/−1 levels 0.13 eV too high (12%). On SiC those of a C adatom over a second-layer C, which may not be the measured centre, were 2.01 eV too high (62%). On the hollow site, which was tried afterwards, its +1/0 level was 0.43 eV too low (13%), and its 0/−1 level 0.92 eV too high (28%). Against 46 measured levels of main-group defects in bulk crystals, placed in the middle of such stacks' channels, HSE06 gave a value for 43, and was 0.13 eV off on average (7% of the gap). That missed our marks, but beat predicting no change between like cases. Against 24 measured levels of transition metals placed likewise, HSE06 was 0.18 eV off on average (13% of the gap). That passed our check. Against 9 measured levels in insulators, which are less surely assigned, HSE06 gave a value for 7, and was 0.54 eV off on average (8% of the insulator's calculated gap), mostly too low. That missed our marks, but beat predicting no change between like cases. Against 36 measured valence offsets at insulators, HSE06 was 0.73 eV off on average (36% of their size), mostly too low. That missed our marks, but beat predicting no change between like cases. HSE06's isotropic hyperfine couplings were a median of 22% from 9 measured ones. That missed our marks, but beat predicting no change between like cases. This stack's HSE06 barrier for holes from 4H-SiC into amorphous SiO₂, at its (0001) face, is 0.64 eV (23%) under the median of 4 laboratories' measurements, which span 1.1 eV. This stack's HSE06 barrier for electrons from the valence edge of 4H-SiC into amorphous SiO₂, at its (0001) face, is 0.72 eV (12%) under one laboratory's measurement. A 4×4 k-mesh moved r²SCAN's formation energies of seven defects by up to 0.03 eV (about 1%) in a stack on Si that is 12 Å wide, and a Si vacancy's by 0.18 eV (about 5%) in one of 11 Å. The search for forms had one round unless the method says two, and it can miss a lower one, above all in a glass. After one round, a harder search put some charge over 0.1 eV lower in r²SCAN in 18 of 70 random defects, by 0.55 eV on average (19% of those formation energies) and up to 1.3. After two, a third round did so in 8 of 50 others, by 0.47 eV on average (23% of those formation energies) and up to 1.0. A state with fewer than two unpaired electrons had our DFT code's light search for lower electronic states, and its standard one lowered none of 180 such states. In 139 defects, VASP's r²SCAN levels on the same structures differed by 0.02 eV on average (0.8% of the first layer's HSE06 gap).", "notes": ["In HSE06 these atoms have left their sites in the clean stack, by up to 2.0 Å: in charge 0, O190 and O232. The energies and levels of such a charge include that rearrangement.", "The defect may have further levels in its own layer's wider gap, since a charge whose orbital lies in the bands of 4H-SiC can't be kept on it here.", "At a level outside the gap of 4H-SiC, one of the two charges would in time give its carrier to those bands. It stays at the defect here, since this thin cell's gap is wider or its own atoms hold it."], "conventions": "Edges, levels and orbitals count from each functional's own valence edge of 4H-SiC, where that layer comes nearest to the defect. A formation energy has the Fermi level there, and exchanges atoms with graphite and Si. A solid element has its r²SCAN structure, a dense k-mesh, and no spin unless it's Cr, Mn, Fe, Co or Ni. Atoms keep their numbers in the clean stack. The near atoms' places count from the defect's centre, with z across the layers. Each is at its periodic image nearest that, so a bond may cross the cell's edge. An IAO charge is an atom's charge in our DFT code's intrinsic atomic orbitals. A distortion includes any shift of whole layers against each other, which so small a cell can exaggerate.", "the_site_in_the_clean_stack_in_HSE06": {"atoms": [{"atom": "Si215", "bonds_angstrom": ["O 1.600", "O 1.611", "O 1.624", "O 1.625"], "bond_angles_degrees": [106.2, 107.7, 107.8, 111.2, 111.4, 112.5], "iao_charge": 1.83}]}, "band_edges_eV": {"HSE06": {"4H-SiC": {"valence": 0.0, "conduction": 3.13}, "amorphous SiO₂": {"valence": -2.26, "conduction": 5.21}}, "HISS": {"4H-SiC": {"valence": 0.0, "conduction": 3.67}, "amorphous SiO₂": {"valence": -2.63, "conduction": 5.91}}, "TASK": {"4H-SiC": {"valence": 0.0, "conduction": 2.96}, "amorphous SiO₂": {"valence": -2.1, "conduction": 6.4}}, "r²SCAN": {"4H-SiC": {"valence": 0.0, "conduction": 2.6}, "amorphous SiO₂": {"valence": -1.84, "conduction": 4.52}}, "G₀W₀ from HSE06, in the bulk crystal, on HSE06's scale, with no like correction to the defect's levels": {"known_error": "G₀W₀'s edges aren't shown to be better than the hybrids'. It has no vertex terms or vibrations, its gap of Si is 1.41 eV, or 26% over the 1.12 measured at room temperature, and a start from r²SCAN made seven crystals' gaps 6 to 15% narrower.", "4H-SiC": {"valence": -0.68, "conduction": 3.01}}}, "lowest held charges as the Fermi level rises through the gap of 4H-SiC": {"HSE06": ["0"], "HISS": ["0"], "TASK": ["0"], "r²SCAN": ["0"]}, "charge_transition_levels": [{"charges": "+1/0", "eV": {"HSE06": -1.37, "HISS": -1.06, "TASK": -1.87, "r²SCAN": -1.57}, "against 4H-SiC": {"under the valence edge": ["HSE06", "HISS", "TASK", "r²SCAN"]}, "in_HSE06": {"both_charges_can_be_the_lowest": true, "mass_weighted_distortion_angstrom_root_u": 17.3, "note": "The two charges differ in their bonds, so the distortion and any relaxation energy include that rebonding, which may have a barrier.", "from the edges of 4H-SiC, eV": {"over_valence": -1.37, "under_conduction": 4.5}, "from the edges of amorphous SiO₂, eV": {"over_valence": 0.9, "under_conduction": 6.58}, "at the fixed atoms of charge +1": {"vertical_level_eV": 1.31, "relaxation_energy_eV": 2.68}, "eV in a cell of twice the area": -1.43}}], "charge_states": [{"charge": "+1", "formation_energy_eV": {"HSE06": 7.9, "HISS": 8.09, "r²SCAN": 8.29}, "in_HSE06": {"net_spin_moment_mu_B": 1, "atoms": [{"atom": "C283", "bonds_angstrom": {"O253": 1.271, "O278": 1.274, "O232": 1.28}, "bond_angles_degrees": [118.3, 119.7, 122.0], "iao_charge": 0.83}, {"atom": "O250", "bonds_angstrom": {"Si218": 1.659}, "iao_charge": -0.52, "iao_charge_in_the_clean_stack": -0.92}], "new_bonds_angstrom": {"O232–C283": 1.28, "O253–C283": 1.27, "O278–C283": 1.27}, "largest_move_of_a_host_atom_angstrom": {"within 5 Å": 0.53, "beyond": 0.32}, "hirshfeld_spins": {"O250": 0.86}, "hyperfine_couplings_MHz": [{"atom": "O250", "isotope": "O-17", "isotropic": -39.0, "principal_values": [-312.7, 97.1, 98.6]}, {"atom": "Si218", "isotope": "Si-29", "isotropic": 37.3, "principal_values": [35.4, 38.2, 38.4]}, {"atom": "O254", "isotope": "O-17", "isotropic": -2.7, "principal_values": [-21.8, 6.8, 6.9]}, {"atom": "O222", "isotope": "O-17", "isotropic": -8.8, "principal_values": [-15.4, -5.4, -5.4]}], "localised_orbitals": [{"eV": 0.34, "spin": "down", "filling": 0.0, "share_on_the_near_atoms": 0.84, "largest_shares": {"O250": 0.82}}], "included_correction_for_periodic_images_eV": 0.16, "near_atoms_angstrom": {"O253": [0.28, 0.86, -1.07], "O250": [0.68, -0.84, 1.13], "C283": [0.35, 1.53, 0.01], "O232": [-0.73, 1.76, 0.65], "O278": [1.48, 1.97, 0.4], "Si169": [0.41, 0.64, -2.8], "Si218": [0.2, -2.21, 1.94], "O241": [-1.98, -2.06, -1.1], "O222": [1.61, -2.36, -1.17], "O238": [-2.84, 1.22, -1.17], "O235": [-0.87, -3.02, 1.07], "C162": [-1.31, 0.06, -3.31], "Si220": [-2.29, -2.79, 0.33], "O254": [-0.47, -1.59, 3.25], "Si200": [2.73, 2.22, 1.52], "O190": [4.02, 1.5, 0.95], "H191": [4.48, 1.77, 0.15]}}, "change of HSE06's formation energy in a cell of twice the area, eV": 0.05}, {"charge": "0", "formation_energy_eV": {"HSE06": 6.54, "HISS": 7.03, "r²SCAN": 6.72}, "in_HSE06": {"net_spin_moment_mu_B": 0, "atoms": [{"atom": "C283", "bonds_angstrom": {"O232": 1.198, "O253": 1.315, "O250": 1.336}, "bond_angles_degrees": [112.1, 121.6, 126.2], "iao_charge": 0.74}, {"atom": "Si199", "bonds_angstrom": {"O272": 1.604, "O274": 1.606, "O280": 1.637, "O278": 1.644}, "bond_angles_degrees": [103.0, 103.4, 103.6, 105.6, 114.2, 127.5], "iao_charge": 1.83, "iao_charge_in_the_clean_stack": 1.83}, {"atom": "O232", "bonds_angstrom": {"C283": 1.198}, "iao_charge": -0.49, "iao_charge_in_the_clean_stack": -0.92}], "new_bonds_angstrom": {"Si199–O278": 1.64, "O232–C283": 1.2, "O250–C283": 1.34, "O253–C283": 1.32}, "broken_bonds_angstrom": {"Si199–O232": 3.43}, "largest_move_of_a_host_atom_angstrom": {"within 5 Å": 2.13, "beyond": 0.95}, "included_correction_for_periodic_images_eV": 0.0, "near_atoms_angstrom": {"C283": [0.0, 0.0, 0.0], "O232": [-1.1, 0.19, 0.44], "O253": [0.48, 0.5, -1.12], "O250": [0.9, -0.74, 0.65], "Si218": [0.29, -1.83, 1.77], "Si169": [0.42, 0.56, -2.79], "H191": [2.7, 1.02, 0.11], "O278": [0.2, 2.59, 1.54], "O235": [-0.87, -2.72, 1.11], "O241": [-1.99, -2.05, -1.13], "O190": [2.46, 1.94, 0.27], "O254": [-0.21, -1.0, 3.02], "O222": [1.7, -2.43, -1.22], "O238": [-2.88, 1.29, -1.18], "Si200": [1.84, 2.48, 1.65], "Si220": [-2.3, -2.67, 0.35], "C162": [-1.32, 0.05, -3.32], "Si199": [-0.99, 2.81, 2.65], "O272": [-0.81, 1.57, 3.65], "O280": [-2.61, 2.86, 2.39], "O274": [-0.62, 4.24, 3.3]}}, "change of HSE06's formation energy in a cell of twice the area, eV": -0.01, "higher_forms_without_the_electronic_search": {"r²SCAN": [{"eV_higher": 0.71, "net_spin_moment_mu_B": 0, "new_bonds_angstrom": {"O232–C283": 1.41, "O250–C283": 1.41, "O253–C283": 1.39, "O278–C283": 1.38}}, {"eV_higher": 0.75, "net_spin_moment_mu_B": 0, "new_bonds_angstrom": {"O232–C283": 1.41, "O250–C283": 1.42, "O253–C283": 1.39, "O278–C283": 1.38}}, {"eV_higher": 0.83, "net_spin_moment_mu_B": 0, "new_bonds_angstrom": {"Si199–O278": 1.65, "Si218–O232": 1.7, "O232–C283": 1.31, "O250–C283": 1.22, "O253–C283": 1.31}, "broken_bonds_angstrom": {"Si199–O232": 4.56, "Si218–O250": 2.69}}, {"eV_higher": 1.1, "net_spin_moment_mu_B": 0, "new_bonds_angstrom": {"Si194–O250": 1.81, "O232–C283": 1.29, "O253–C283": 1.27, "O278–C283": 1.28}}]}}], "to_add_to_HSE06's_formation_energies_eV": {"with C from 4H-SiC that is in equilibrium with the element Si": 0.55, "with Si from amorphous SiO₂ that is in equilibrium with the element O": -8.58}, "charges_tried_and_not_held": {"HSE06": {"+2": "a hole lay in the stack's own filled states, wholly or in part"}, "r²SCAN": {"+4": "a hole lay in the stack's own filled states, wholly or in part", "+3": "a hole lay in the stack's own filled states, wholly or in part", "+2": "a hole lay in the stack's own filled states, wholly or in part", "−1": "an electron lay in the stack's own empty states, wholly or in part"}}, "agreement_of_the_functionals": {"formation_energies_of_one_sign": "2 of 2"}, "run_times": ["r²SCAN relaxation in our DFT code, 25 runs (282 atoms): 48 to 1,612 s each on 16 vCPUs (AMD EPYC, Intel Xeon, Intel Xeon 6975P-C).", "search of the defect's forms with the learned potential PET-MAD, 2 runs (282 atoms): 310 to 779 s each on 16 vCPUs (AMD EPYC, Intel Xeon).", "r²SCAN single point with a search for lower states in our DFT code, 4 runs (282 atoms): 100 to 359 s each on 16 vCPUs (AMD EPYC, Intel Xeon, Intel Xeon 6975P-C).", "r²SCAN rough single points on the proposed forms in our DFT code, 5 runs (282 atoms): 40 to 249 s each on 16 vCPUs (AMD EPYC, AMD EPYC 9755, Intel Xeon).", "relaxations with a learned potential, and not DFT, 3 runs (282 atoms): 9 to 21 s each on one shared H100.", "HSE06 relaxation in our DFT code, 5 runs (282 atoms): 221 to 4,877 s each on 16 vCPUs (AMD EPYC, Intel Xeon).", "HSE06 single point with a search for lower states in our DFT code (282 atoms): 29 s on one H200.", "HSE06 single point with a search for lower states in our DFT code, 2 runs (282 atoms): 507 to 2,234 s each on 32 vCPUs (AMD EPYC, Intel Xeon).", "HISS single point with a search for lower states in our DFT code, 2 runs (282 atoms): 44 to 71 s each on one H100.", "HISS single point with a search for lower states in our DFT code (282 atoms): 53 s on one H200.", "TASK single point with a search for lower states in our DFT code, 2 runs (282 atoms): 11 to 22 s each on one H100.", "TASK single point with a search for lower states in our DFT code (282 atoms): 84 s on 16 vCPUs (AMD EPYC).", "HSE06 single point with a search for lower states in our DFT code (282 atoms): 32 s on one H100.", "r²SCAN relaxation in our DFT code (282 atoms): 16 s on one H100.", "HSE06 relaxation in our DFT code (564 atoms): 32 s on one H200.", "HSE06 relaxation in our DFT code, 2 runs (564 atoms): 38 to 68 s each on one H100."]}